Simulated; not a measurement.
{"subject": "Diffusion of one In adatom on monolayer 1T-PtS₂", "series": ["Adatoms on monolayer 1T-PtS₂, in which the adatom changes", "In adatoms on free-standing monolayers, in which the monolayer changes"], "substrate": "The cell has Pt₁₆S₃₂ and one adatom, in 14.09 × 14.09 Å at 60°, and is 18.0 Å high. The sheet is free-standing, with no atom held, and its unstrained r²SCAN+rVV10 lattice constant is 3.523 Å. The clean slab was relaxed in each semilocal method, also from one random shake, which found nothing lower by over 0.02 eV.", "method": {"r²SCAN+rVV10": "Plane-wave PAW in our DFT code, with a cutoff of 570 eV (the middle of a smooth one), 2 × 2 k-points centred on Γ, Gaussian smearing of 0.01 eV extrapolated to zero, and a dipole correction. Spin is collinear, with a free moment. Each site and saddle is converged to 0.03 eV/Å on DFT's own forces, and each saddle's DFT curvature along its path is negative or nearly zero, unless a doubt says otherwise. Forces had an SCF tolerance of 1e-6 eV an atom, which is looser than the default. Each energy had the default, and the program's search for lower electronic states.", "rev-vdW-DF2": "Converged in the same way at its own lattice constant (+0.8%), with a cutoff of 420 eV. r²SCAN+rVV10's points didn't give its barriers, so it had a search of its own, from those paths.", "PBEsol": "Converged in the same way at its own lattice constant (+0.3%), with a cutoff of 420 eV. r²SCAN+rVV10's points didn't give its barriers, so it had a search of its own, from those paths.", "HSE06+D3(BJ)": "Single points on r²SCAN+rVV10's structures, at 420 eV, with the search for lower electronic states. D3 has its published weights, under which its coefficients can jump along a path, so the barriers are HSE06's without it. Only each route's highest saddle was repeated.", "search": "The learned potential PET-MAD-S v1.6.0, corrected to this case's 30 r²SCAN+rVV10 points, proposed the structures. From 8 unlike places it found 2 sites and traced 2 paths between sites. Exchange with the surface's atoms isn't covered. Every energy here is DFT's, but which sites a saddle joins, and the stability of each point in other directions, rest on that corrected potential.", "left_out": "The energies have no zero-point or thermal part, and no spin–orbit coupling. The cell is neutral, and the surface has no defects but those named."}, "known_errors": ["Against 87 measured barriers on flat faces, mostly of metals, r²SCAN+rVV10's median error is 26% (0.08 eV), more often too high than too low, which misses our mark of 20%. Between cases that share an adatom or a substrate and differ by over 0.1 eV, it has the right order in 169 of 186 pairs, with a mean error of 47% of the mean difference. The measurements have errors too, and those of different laboratories sometimes differ severalfold. Only 9 of them aren't on metals (Ge(001), Si(001), TiO2(110), graphene), and there the median error is 31% (0.09 eV), or 26% in PBEsol.", "Against 26 measured adsorption energies of metal atoms, nearly all on metals, r²SCAN+rVV10's median error is 26% (0.53 eV; always guessing the measured median gives 15%), and it binds too strongly in 21. That misses our mark of 10%.", "A harder search from other starts, begun on another potential, was made for 10 random cases of this sort. It changed 1 of 8 barriers by over 0.03 eV (+0.03 eV), and 1 more had a value in only one of the searches. Rearranged structures are only met by chance, and it met one over 0.1 eV below the usual search's lowest in none of those cases. In one its lowest site was 0.4 eV (15%) higher.", "In 5 random cases on sheets, a wider cell changed barriers by a mean of 0.01 eV (2% of their mean size) and at most 0.02 eV, and adsorption energies by a mean of 0.03 eV (1% of their mean size) and at most 0.08 eV. In 1 case the larger cell gave no barrier."], "meanings": "An adsorption energy is from the clean slab and the free atom, and is negative where the atom binds. A barrier for hopping is the highest saddle on the lowest route that was found from the adatom's lowest site to a copy of it, less that site's energy. A structure counts as rearranged, and not as a site, if an atom of the slab has left its place, or if the adatom lies over 2 Å below where it would touch the slab from above (by covalent radii).", "doubts": ["Some of these results are doubtful; see the notes after them."], "energies_eV": {"barrier for hopping, in the easiest direction": {"r²SCAN+rVV10": 0.111, "rev-vdW-DF2": 0.083, "PBEsol": 0.121, "HSE06": 0.037}, "adsorption energy": {"r²SCAN+rVV10": -1.884, "rev-vdW-DF2": -1.889, "PBEsol": -1.925, "HSE06+D3(BJ)": -1.824}}, "agreement_between_methods": ["The barrier for hopping spans 0.084 eV among these 4 methods, or 95% of their mean size.", "The adsorption energy spans 0.101 eV among these 4 methods, or 5% of their mean size.", "They agree on the sign of each energy that more than one of them gives."], "second_code": "r²SCAN+rVV10 single points in VASP, on our DFT code's structures in that functional, at 600 eV and with its own PAW datasets, put the barrier for hopping in the easiest direction at 0.109 eV. That is -0.002 eV (-2%) from our DFT code's, and VASP's largest force on a free atom is 0.04 eV/Å.", "rates_per_second": {"about": "At 25, 100, 250 and 400 °C, for crossing one copy of that saddle from the site that its barrier counts from, by transition-state theory with no tunnelling or recrossing. Every method takes r²SCAN+rVV10's prefactors, which treat the adatom alone, on a held slab, as a quantum harmonic oscillator. The prefactors haven't been checked against measurements, and an error of 0.1 eV in a barrier changes a rate 49-fold at 25 °C and 5.6-fold at 400 °C.", "hopping, in the easiest direction": {"prefactor": "1.3e12, 1.3e12, 1.3e12, 1.3e12 (from vibrations of 1.3, 1.3 and 2.6 THz at the site, and 1.4 and 2.6 THz across the saddle)", "note": "The barrier is under 3 kT from 25 °C in HSE06, and from 100 °C in rev-vdW-DF2, and from 250 °C in r²SCAN+rVV10 and PBEsol. The motion is then no longer by separate hops, and the rate is only a scale.", "r²SCAN+rVV10": "1.7e10, 4.1e10, 1.1e11, 1.9e11", "rev-vdW-DF2": "5.1e10, 9.7e10, 2.0e11, 3.1e11", "PBEsol": "1.2e10, 3.0e10, 8.7e10, 1.6e11", "HSE06": "3.0e11, 4.1e11, 5.6e11, 6.8e11", "fastest_over_slowest": "26, 14, 6.4, 4.3"}}, "routes_in_r²SCAN+rVV10": {"barrier for hopping, in the easiest direction": "Routes of this height span the whole plane. On the corrected potential one of them has 2 moves, of 2.0 and 2.0 Å, and advances by (-1.8, 3.0) Å."}, "sites_and_saddles_in_r²SCAN+rVV10": {"lowest site": {"place": "the site above Pt", "nearest_neighbours_A": "2 S at 2.91, 1 S at 2.92, 1 Pt at 3.39", "height_over_the_clean_slab's_outermost_atom_A": 2.13, "most_displaced_atom_of_the_slab": "S, by 0.04 Å", "adatom's_Bader_charge_e": 0.69, "adatom's_Hirshfeld_moment_muB": 0.0, "atoms_around_the_adatom_A": "In 0.00 0.00 0.00; S 1.75 1.01 -2.10; S 0.00 -2.02 -2.10; S -1.75 1.01 -2.10; Pt 0.00 0.00 -3.39; S 3.53 -2.04 -2.13; S 0.00 4.07 -2.13; S -3.53 -2.04 -2.13"}, "saddle of the hop": {"energy_over_the_lowest_site_eV": 0.111, "place": "0.8 Å from the site above a chalcogen of the lower plane", "nearest_neighbours_A": "2 S at 2.85, 1 S at 3.58, 1 Pt at 3.73", "height_over_the_clean_slab's_outermost_atom_A": 2.25, "most_displaced_atom_of_the_slab": "S, by 0.02 Å", "adatom's_Bader_charge_e": 0.67, "adatom's_Hirshfeld_moment_muB": 0.0, "highest_filled_and_lowest_empty_level_at_the_sampled_k_points_from_the_vacuum_eV": {"HSE06+D3(BJ)": [-4.11, -3.96]}, "adatom's_rough_share_of_the_motion_along_the_path": 0.98, "atoms_around_the_adatom_A": "In 0.00 0.00 0.00; S 1.07 -1.39 -2.25; S -0.67 1.62 -2.25; S -2.41 -1.39 -2.25; Pt 1.09 0.63 -3.52; S 2.84 1.64 -2.24"}, "other site 1": {"energy_over_the_lowest_site_eV": 0.079, "place": "the site above a chalcogen of the lower plane", "nearest_neighbours_A": "3 S at 2.96", "height_over_the_clean_slab's_outermost_atom_A": 2.18, "most_displaced_atom_of_the_slab": "S, by 0.03 Å", "adatom's_Bader_charge_e": 0.68, "adatom's_Hirshfeld_moment_muB": 0.02, "cell's_moment_muB": 0.5, "atoms_around_the_adatom_A": "In 0.00 0.00 0.00; S 1.74 -1.00 -2.17; S -1.74 -1.00 -2.17; S 0.00 2.01 -2.17; Pt 0.00 -2.04 -3.44; Pt 1.77 1.02 -3.44; Pt -1.77 1.02 -3.44"}}, "in_the_other_searches": {"rev-vdW-DF2": {"lowest site": {"place": "the site above Pt", "nearest_neighbours_A": "1 S at 2.96, 2 S at 2.97, 1 Pt at 3.44", "size_of_the_adatom's_moment_muB": 0.0}, "saddle of the easiest hop": {"place": "0.8 Å from the site above a chalcogen of the lower plane", "nearest_neighbours_A": "2 S at 2.91, 1 S at 3.65, 1 Pt at 3.79", "size_of_the_adatom's_moment_muB": 0.0}}, "PBEsol": {"lowest site": {"place": "the site above Pt", "nearest_neighbours_A": "2 S at 2.89, 1 S at 2.90, 1 Pt at 3.32", "size_of_the_adatom's_moment_muB": 0.0}, "saddle of the easiest hop": {"place": "0.8 Å from the site above a chalcogen of the lower plane", "nearest_neighbours_A": "2 S at 2.85, 1 S at 3.57, 1 Pt at 3.69", "size_of_the_adatom's_moment_muB": 0.0}}}, "clean_surface": {"band_edges_on_a_Γ_centred_3x3_mesh_from_the_vacuum_eV": {"r²SCAN+rVV10": [-6.68, -4.6], "HSE06+D3(BJ)": [-7.04, -4.33]}, "the_same_at_the_k_points_of_the_adatom's_runs,_which_can_miss_the_edges": {"r²SCAN+rVV10": [-6.68, -4.6], "HSE06+D3(BJ)": [-7.08, -4.33]}}, "free_atom": {"moment_muB": {"r²SCAN+rVV10": 1.0, "rev-vdW-DF2": 1.0, "PBEsol": 1.0, "HSE06+D3(BJ)": 1.0}}, "notes_on_the_results": {"doubts": ["In r²SCAN+rVV10 the lowest site, saddle of the hop and other site 1 have partly filled or nearly touching levels, so the energy and moment there may depend on the cell and the k-mesh, and no polaron was sought.", "For the lowest site, the program warned in HSE06+D3(BJ) that D3's coefficients switch near this geometry, which affects the adsorption energy.", "For the lowest site, the program warned in HSE06+D3(BJ) of excitonic instability.", "In HSE06+D3(BJ) the lowest site has partly filled or nearly touching levels, so the energy and moment there may depend on the cell and the k-mesh, and no polaron was sought."]}, "run_times": ["r²SCAN+rVV10 scan of a sheet's lattice constant in our DFT code (3 atoms): 19 s on 8 vCPUs (AMD EPYC).", "r²SCAN+rVV10 relaxation of a clean slab in our DFT code (48 atoms): 124 s on 16 vCPUs (AMD EPYC).", "search for sites and paths on the learned potential PET-MAD-S v1.6.0 (49 atoms): 42 s on 8 vCPUs (AMD EPYC).", "r²SCAN+rVV10 single points that steer the search in our DFT code, 4 runs (49 atoms): 12 to 18 s each on one H100.", "search for sites and paths on the learned potential PET-MAD-S v1.6.0, corrected to the DFT points so far, 7 runs (49 atoms): 74 to 1,364 s each on 8 vCPUs (AMD EPYC, Intel Xeon).", "r²SCAN+rVV10 points that settle a minimum, and its search for lower states, in our DFT code, 2 runs (49 atoms): 53 to 63 s each on one H100.", "r²SCAN+rVV10 points that settle a saddle, and its search for lower states, in our DFT code (49 atoms): 60 s on one H100.", "r²SCAN+rVV10 single point of a clean slab, with the search for lower states, in our DFT code (48 atoms): 245 s on 16 vCPUs (AMD EPYC 9755).", "r²SCAN+rVV10 states of a free atom in our DFT code (1 atoms): 224 s on 8 vCPUs (AMD EPYC).", "r²SCAN+rVV10 single point of a clean slab, for its band edges, in our DFT code (48 atoms): 8 s on one H100.", "r²SCAN+rVV10 single points for the adatom's vibrations in our DFT code, 2 runs (49 atoms): 17 to 28 s each on one H100.", "rev-vdW-DF2 scan of a sheet's lattice constant in our DFT code (3 atoms): 51 s on 8 vCPUs (Intel Xeon).", "rev-vdW-DF2 relaxation of a clean slab in our DFT code, 2 runs (48 atoms): 15 to 245 s each on 16 vCPUs (Intel Xeon).", "rev-vdW-DF2 single point of a clean slab, with the search for lower states, in our DFT code (48 atoms): 75 s on 16 vCPUs (AMD EPYC 9755).", "rev-vdW-DF2 states of a free atom in our DFT code (1 atoms): 131 s on 8 vCPUs (AMD EPYC).", "rev-vdW-DF2 points that settle a minimum, and its search for lower states, in our DFT code, 3 runs (49 atoms): 35 to 82 s each on one H100.", "rev-vdW-DF2 points that settle a saddle, and its search for lower states, in our DFT code, 3 runs (49 atoms): 31 to 49 s each on one H100.", "rev-vdW-DF2 single points that steer the search in our DFT code, 2 runs (49 atoms): 10 to 13 s each on one H100.", "PBEsol scan of a sheet's lattice constant in our DFT code (3 atoms): 34 s on 8 vCPUs (Intel Xeon).", "PBEsol relaxation of a clean slab in our DFT code, 2 runs (48 atoms): 13 to 53 s each on 16 vCPUs (AMD EPYC, Intel Xeon).", "PBEsol single point of a clean slab, with the search for lower states, in our DFT code (48 atoms): 61 s on 16 vCPUs (AMD EPYC 9755).", "PBEsol states of a free atom in our DFT code (1 atoms): 49 s on 8 vCPUs (AMD EPYC).", "PBEsol points that settle a minimum, and its search for lower states, in our DFT code, 2 runs (49 atoms): 24 to 43 s each on one H100.", "PBEsol points that settle a saddle, and its search for lower states, in our DFT code, 2 runs (49 atoms): 47 to 82 s each on one H100.", "PBEsol single points that steer the search in our DFT code, 2 runs (49 atoms): 10 to 11 s each on one H100.", "HSE06+D3(BJ) single point of a clean slab, with the search for lower states, in our DFT code (48 atoms): 33 s on one H100.", "HSE06+D3(BJ) states of a free atom in our DFT code (1 atoms): 73 s on 8 vCPUs (AMD EPYC).", "HSE06+D3(BJ) single point of a clean slab, for its band edges, in our DFT code (48 atoms): 9 s on one H100.", "HSE06+D3(BJ) single points, with the search for lower states, in our DFT code (49 atoms): 127 s on one H100."]}